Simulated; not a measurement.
{"formula": "Mo", "space_group": "Im-3m", "property": "Bader charges", "method": {"name": "r²SCAN, with Bader's analysis of the density", "program": "our DFT code", "known_error": "In our tests on over 100 crystals, our DFT code's and VASP's mean charges of an element differed by 0.01 e in the median, and by about 0.3 e at most, in perchlorates, where our DFT code's match a calculation with all the electrons."}, "notes": ["A Bader charge is not an oxidation state: in a salt it's usually smaller, and in an alloy it also counts how the atoms share the space.", "Our own script averages the atoms' charges, and gives any maximum of the density on a bond between two like atoms of a non-metal or metalloid to those atoms.", "Electrons between the atoms, as in an electride, count as an atom's unless the density has a maximum there."], "values": {"mean_charges_e": {"Mo": 0.0}, "mean_basin_volumes_Å3": {"Mo": 15.6}}, "structure": {"cell": {"a": 3.151}, "sites": [["Mo", "2a", 0, 0, 0]], "relaxed_in": "r²SCAN", "starting_structure": "a measured one from the Crystallography Open Database"}, "ground_state": {"method": "r²SCAN", "program": "our DFT code", "energy_above_hull_meV_per_atom": 0, "magnetic_order": "none"}, "run_times": {"this_property": ["Our DFT code, r²SCAN single point with Bader charges (1 atom, 24×24×24 k-mesh): 2 s on 4 vCPUs (AMD EPYC)."]}}